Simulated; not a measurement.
{"material": "amorphous Zr₅₃Al₃₆Ta₁₁ oxide", "nominal_atomic_percent": {"Al": 12.52, "O": 65.22, "Ta": 3.83, "Zr": 18.43}, "how_its_cells_were_made": "The learned potential PET-MAD-S 1.6 cooled 6 melts of about 98 atoms (starting temperature 3800 to 3900 K) at 83 to 86 K/ps, with its pressure corrected to DFT's, to 45% of their starting temperature, and then to 300 K in a few ps. VASP, in r²SCAN+rVV10 without spin, then relaxed each glass's atoms and volume at 0 K. Springs kept the hot anions from pairing. So fast a quench leaves more disorder than a real glass has, and the composition may really crystallise or unmix.", "cell": "Number 3 of 6. One cell's values scatter about the glass's.", "atoms_in_the_cell": {"Al": 13, "O": 65, "Ta": 3, "Zr": 19}, "structure": {"method": "A learned potential's quench, last relaxed in r²SCAN+rVV10 by our DFT code.", "cubic_cell_side_angstrom": 10.537, "positions_angstrom": {"Al": [[8.13, 2.08, 0.63], [2.09, 2.25, 8.03], [5.82, 6.71, 5.81], [6.04, 6.62, 0.47], [9.72, 9.68, 3.12], [5.93, 10.34, 8.11], [1.56, 3.38, 0.37], [2.93, 5.57, 4.38], [3.36, 2.37, 5.1], [2.91, 8.2, 5.39], [3.31, 10.52, 7.5], [4.03, 9.43, 10.33], [7.74, 4.95, 6.37]], "O": [[2.61, 0.85, 2.58], [4.38, 3.14, 1.51], [0.73, 1.75, 0.69], [4.45, 0.83, 8.66], [6.44, 2.74, 3.18], [7.79, 6.74, 6.37], [9.21, 0.92, 2.96], [6.39, 5.61, 4.33], [2.69, 2.7, 9.62], [8.19, 4.28, 8.0], [0.11, 9.29, 9.7], [9.61, 6.45, 9.06], [3.28, 5.32, 8.03], [8.48, 8.72, 2.21], [1.21, 5.26, 4.66], [6.41, 5.52, 1.78], [9.22, 6.32, 3.68], [8.71, 3.61, 1.31], [9.52, 1.8, 5.96], [6.21, 7.97, 1.53], [8.93, 6.12, 1.09], [6.12, 10.38, 2.71], [7.41, 9.46, 7.45], [9.57, 5.11, 6.01], [5.67, 7.34, 7.65], [3.51, 5.88, 2.65], [0.21, 4.26, 10.01], [3.85, 4.02, 4.54], [6.32, 8.09, 4.61], [7.55, 3.24, 5.86], [3.12, 9.19, 8.87], [8.75, 0.42, 0.47], [1.45, 0.65, 8.36], [1.55, 7.17, 9.81], [9.36, 8.84, 4.68], [7.42, 0.4, 5.15], [3.14, 1.75, 6.73], [9.85, 8.47, 7.15], [4.88, 9.97, 6.67], [5.49, 3.95, 9.31], [1.18, 6.78, 7.11], [8.22, 8.46, 10.15], [1.2, 3.73, 2.09], [1.5, 7.82, 4.38], [8.75, 2.57, 9.55], [2.27, 9.34, 6.55], [1.05, 3.56, 7.48], [0.69, 10.45, 3.88], [4.53, 1.28, 4.4], [2.49, 4.93, 0.04], [5.79, 9.44, 9.75], [3.9, 6.73, 5.41], [9.76, 3.33, 3.77], [5.88, 5.06, 6.77], [9.28, 0.69, 8.04], [1.67, 2.45, 4.59], [0.36, 9.13, 1.82], [6.72, 1.45, 7.93], [4.45, 6.57, 10.29], [6.45, 1.55, 0.59], [0.93, 6.49, 1.7], [3.73, 9.19, 4.16], [4.14, 0.43, 0.63], [3.14, 8.49, 1.13], [6.94, 6.12, 9.57]], "Ta": [[8.25, 2.34, 7.59], [2.72, 6.52, 0.98], [5.06, 5.59, 8.42]], "Zr": [[5.59, 9.98, 4.75], [8.06, 2.11, 4.2], [1.34, 5.42, 8.68], [10.1, 4.95, 2.39], [8.98, 10.11, 6.28], [5.31, 4.39, 3.0], [7.85, 7.63, 8.26], [4.72, 2.26, 10.01], [9.98, 7.82, 0.51], [0.73, 1.76, 2.86], [10.38, 0.69, 9.74], [7.35, 7.07, 3.08], [2.14, 9.43, 2.88], [0.29, 3.63, 5.57], [7.08, 9.76, 0.87], [1.28, 8.54, 8.21], [4.73, 1.3, 2.33], [8.74, 4.77, 9.95], [10.29, 7.03, 5.42]]}}, "density": {"method": "The volume that VASP's r²SCAN+rVV10 gave after the learned potential's quench.", "known_error": "It was 4% from the measured density (root mean square) in 45 oxide glasses and dense films.", "g_per_cm3": 5.21}, "thermal_conductivity": {"method": "Calculated by the harmonic theory of Allen and Feldman, in r²SCAN+rVV10 without spin, by our plane-wave PAW DFT code. That relaxed the cell's atoms again at its volume, to 0.003 eV/Å, and found its force constants by perturbation theory, at 500 eV and Γ. They were interpolated to 4×4×4 wavevectors, with the long-ranged forces of the Born charges. A mode's diffusivity sums its couplings to the others by the heat flux, and we gave that sum's delta function a Gaussian's standard deviation of 1.3 meV, which is four spacings of the lower half of the modes. The modes have Bose–Einstein statistics, and the structure is frozen at every temperature. Anharmonicity, the long free paths of sound waves, any electrons' heat and a film's interfaces are left out.", "known_error": "It usually reads low, and it failed its check on films. For about 55 bulk oxide glasses at room temperature, it gave a median 0.8 of the measured value, and 0.65 to 1.1 for eight in ten. About a quarter of those were measured as diffusivities, which we multiplied by our own heat capacities. For 19 oxide and nitride films the median was 0.8 too, but that range was 0.5 to 1.6, and it predicted the changes between one laboratory's films no better than assuming none. In–Zn and In–Ga–Zn oxides read 0.45 to 0.75, and no oxide of Hf or Zr could be checked. Other temperatures are nearly unchecked, and the cold values can be much lower still, as Si₃N₄'s was at 100 K.", "at_300_k_w_per_m_k": 1.07, "along_x_y_and_z_at_300_k_w_per_m_k": [0.995, 1.12, 1.09], "by_temperature_w_per_m_k": {"100 K": 0.474, "150 K": 0.697, "200 K": 0.862, "250 K": 0.982, "300 K": 1.07, "400 K": 1.18, "500 K": 1.24, "600 K": 1.27}}, "dielectric_response": {"method": "Perturbation theory in r²SCAN+rVV10 by our DFT code, on a shifted 2×2×2 mesh, with the ions' part from the harmonic modes at Γ. One soft mode can dominate that part in a cell.", "known_error": "These weren't themselves checked against measurements. In 356 oxide cells both constants were a median 2% above those of a method in VASP, whose static constant erred by about 25% against measured oxides. That one was 1.6 to 1.8 times too high for five of nine films with much La or Zr, and only 0.4 to 0.6 of the four highest measured constants, those of Nb₂O₅, SrTa₂O₆, LaLuO₃ and a bismuth borate.", "electronic_dielectric_constant": 4.17, "static_dielectric_constant": 19.9, "mean_born_charges_e": {"Al": 3.08, "O": -2.37, "Ta": 5.55, "Zr": 5.12}}, "run_times": ["r²SCAN+rVV10 relaxation, perturbation theory with a field and Allen–Feldman sums in our DFT code (100 atoms): 425 s on 16 vCPUs (AMD EPYC)."]}